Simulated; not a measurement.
{"material": "amorphous SiO₂/largely crystalline HfO₂ with an oxide layer of 75% Nb and 25% Sc", "family": "dipole layers between amorphous silica and largely crystalline hafnia", "design": {"dopant": "Sc", "codopant": "Nb", "share": 75}, "added_cations_1e14_per_cm2": {"Nb": 5.44, "Sc": 1.81}, "method": "Learned potentials made this structure. NEP89 quenched the two films, and PET-MAD relaxed them, and then, with every mass set to 25 u, melted the middle of the stack at 5000 K, held it at 3200 K for 4.5 ps, cooled it to 1400 K in 9 ps and then to 100 K, and relaxed it. r²SCAN at 500 eV (PAW, Γ point, dipole correction) then relaxed it for up to 12 steps, towards 0.12 eV/Å. Atoms tagged 0 stayed where the potentials put them, and those tagged 2 moved as one body. The undoped stacks' and crystalline oxides' values were calculated beforehand in the DFT code, with the same PAW files. A threshold shift is the vacuum step of a blank, which is the same stack with a layer of HfO₂, less this stack's.", "check_against_measurements": "This method missed its check: for six elements, differences between mean shifts were 0.32 V off, where 0.25 was allowed and predicting no change gives 0.44. That supports a large change's direction, and not its size. The other quantities are unchecked. No measured shift was compared for Nb. Measured with Sc alone, in other stacks: −0.05 V for a whole film of its oxide, with fixed charge taken out (Adachi et al., ECS Transactions 11(4), 157, 2007).", "limits": "There is no silicon channel, gate metal or fixed charge, and the layer was put at the interface by hand. The potentials have no explicit long-range electrostatics. PET-MAD's energies favour large dipoles more than r²SCAN's do, so it probably exaggerates differences between layers. The slab's free faces can set its gap. The melt's height is fixed by an assumed volume for each oxide, which the added thickness mostly repeats.", "note": "This is one small glass. Its step scatters from glass to glass by 0.6 to 1.2 V, depending on the layer, so only the mean of many is a prediction. A state's shares are as the DFT code divides it among the atoms, and another division would give other shares.", "zero_of_the_shifts": "The blank only adds HfO₂ to HfO₂, which should shift nothing, yet its vacuum step lies 0.26 ± 0.05 V from that of the stack with no layer, for an unknown cause. So the zero of these shifts is unsure by about that much, and those from the blank were mostly more negative than the measured ones. This layer's mean shift is negative from the blank and positive from the stack with no layer, so the calculation doesn't show which way it moves a threshold.", "threshold_shift_of_all_cells_V": {"mean": -0.205, "standard_error": 0.066, "cells": 126, "mean_from_the_stack_with_no_layer": 0.056}, "r2SCAN": {"vacuum_step_hafnia_less_silica_eV": -1.313, "slab_gap_eV": 3.359, "highest_filled_state_shares": {"O": 0.94, "Si": 0.0, "Hf": 0.05, "Nb": 0.0, "Sc": 0.01}, "lowest_empty_state_shares": {"O": 0.3, "Si": 0.01, "Hf": 0.02, "Nb": 0.66, "Sc": 0.01}, "threshold_shift_V": 0.306, "largest_force_left_eV_per_angstrom": 0.109, "dopants": {"Nb": {"effective_coordination_number": 4.4, "oxygen_bond_angstrom": 1.898, "share_of_its_oxygens_on_Si": 0.42, "share_of_its_oxygens_on_Hf": 0.21}, "Sc": {"effective_coordination_number": 4.68, "oxygen_bond_angstrom": 2.055, "share_of_its_oxygens_on_Si": 0.18, "share_of_its_oxygens_on_Hf": 0.45}}, "Si_O_Si_bridges": 40, "oxygens_on_one_Si": 16, "O_O_bonds": 0}, "structure_from_the_learned_potentials": {"cell_angstrom": [10.5, 10.5, 30.0], "elements": "O Si O Si O O O O O O Si O Si O O O O Si O Si O O O Si O O Si O O O O Si Si Si O O Si O Si O O O O O O O Si Si Si O Si O Si Si O Si O O O O Si O Si Si O O O O O O Si O O Hf O O Hf Hf Hf Hf O Hf O O Hf O Hf Hf Hf Hf O Hf O O O Hf O O Hf Hf O O O O O O O O O O O Hf Hf O O O O O Hf O Hf Hf O Hf Hf O O O Hf O O O O O O O Hf O O O O O O O Nb Nb Nb O O O O O O O Nb O O O O O O Nb O O Sc Nb Sc O O O", "tags": "01110011101001001010010001100110000011100011000111010000011110111111101121121222211212222111122112211222212212121121222121121112222112111112121111111111111111111111111111", "positions_angstrom": [[3.092, 1.121, 7.826], [0.86, 7.416, 11.953], [5.471, 5.978, 9.76], [6.568, 8.53, 11.313], [2.183, 6.984, 6.034], [3.866, 6.94, 8.075], [1.684, 2.279, 9.718], [0.138, 6.513, 10.835], [3.505, 8.145, 14.024], [9.058, 6.115, 8.744], [3.565, 8.446, 12.41], [5.565, 9.463, 7.667], [1.804, 0.98, 8.791], [0.548, 4.505, 9.165], [3.583, 2.873, 6.011], [0.832, 9.074, 6.673], [9.636, 2.794, 10.515], [8.568, 6.41, 7.233], [8.503, 4.219, 16.396], [7.041, 9.083, 8.229], [3.903, 4.361, 8.308], [0.498, 6.94, 13.442], [1.005, 6.893, 8.346], [4.42, 4.039, 6.794], [9.868, 6.897, 6.344], [7.174, 7.011, 11.49], [7.266, 1.021, 12.029], [9.535, 0.22, 5.665], [8.294, 2.97, 8.294], [1.217, 3.919, 11.664], [5.01, 8.35, 11.738], [8.001, 0.454, 6.197], [0.483, 0.132, 6.399], [3.167, 1.306, 6.22], [6.786, 10.088, 5.46], [8.024, 4.979, 6.61], [2.72, 4.489, 11.859], [10.49, 2.34, 14.733], [4.601, 0.567, 17.132], [7.524, 7.674, 7.475], [7.779, 2.079, 6.019], [0.487, 0.898, 7.846], [6.918, 8.93, 9.796], [2.489, 7.464, 11.718], [7.997, 10.326, 7.727], [5.934, 3.531, 7.001], [3.774, 6.914, 6.43], [8.143, 3.009, 9.93], [0.626, 3.343, 10.276], [2.969, 9.942, 12.192], [7.532, 3.424, 6.943], [5.612, 4.948, 12.179], [3.947, 5.738, 9.182], [5.308, 9.598, 6.07], [4.627, 8.132, 5.719], [0.841, 7.464, 6.822], [4.285, 0.281, 5.653], [7.304, 1.73, 10.55], [7.08, 9.895, 12.081], [1.876, 10.244, 9.825], [1.563, 10.159, 11.406], [4.343, 5.45, 5.966], [0.061, 6.024, 9.311], [6.469, 5.585, 10.982], [7.513, 4.418, 10.47], [8.157, 6.235, 18.72], [3.731, 3.255, 12.17], [3.061, 5.339, 10.493], [8.643, 1.422, 12.787], [1.712, 0.873, 5.588], [9.396, 10.413, 17.437], [6.096, 1.788, 12.887], [3.772, 3.148, 22.534], [4.376, 3.389, 17.015], [6.656, 4.401, 14.344], [8.973, 8.395, 24.488], [1.659, 8.298, 19.019], [10.27, 3.144, 24.116], [2.358, 8.396, 23.016], [5.022, 3.144, 24.118], [6.493, 10.144, 22.726], [6.632, 1.482, 19.111], [3.21, 5.381, 16.224], [9.022, 6.643, 22.53], [9.166, 10.051, 20.465], [8.972, 1.397, 24.488], [10.269, 6.643, 24.116], [10.271, 10.143, 24.117], [7.607, 1.394, 23.013], [1.485, 4.977, 19.178], [2.622, 8.239, 20.83], [4.051, 3.246, 20.469], [5.412, 3.171, 18.928], [9.022, 10.143, 22.531], [3.724, 8.397, 24.492], [6.675, 4.969, 19.19], [4.355, 10.176, 15.814], [3.723, 4.901, 24.492], [2.357, 4.897, 23.017], [4.242, 6.768, 20.493], [7.928, 3.111, 18.934], [0.914, 4.894, 24.539], [3.723, 1.397, 24.491], [8.973, 4.896, 24.489], [1.244, 6.646, 22.727], [8.509, 6.64, 15.048], [9.023, 3.144, 22.53], [6.166, 8.393, 24.536], [10.431, 1.466, 20.207], [6.495, 3.144, 22.728], [5.803, 6.967, 15.753], [5.021, 10.143, 24.117], [1.61, 1.405, 18.952], [2.585, 10.16, 19.221], [6.165, 1.394, 24.539], [8.065, 8.4, 20.87], [1.244, 3.144, 22.729], [1.244, 10.146, 22.728], [7.608, 4.894, 23.013], [7.869, 1.342, 20.868], [2.356, 1.396, 23.017], [9.268, 6.689, 20.226], [10.492, 8.587, 20.208], [7.607, 8.395, 23.013], [4.183, 10.115, 20.452], [5.217, 4.94, 20.728], [5.228, 1.378, 20.621], [3.772, 10.146, 22.533], [5.02, 6.644, 24.117], [6.493, 6.644, 22.726], [3.773, 6.647, 22.532], [0.383, 10.362, 18.15], [3.242, 1.482, 17.379], [0.915, 8.395, 24.54], [7.905, 4.89, 20.906], [3.021, 8.435, 17.254], [9.224, 3.104, 20.454], [5.862, 4.788, 17.114], [0.62, 4.671, 15.583], [0.915, 1.394, 24.54], [2.909, 6.537, 18.907], [6.165, 4.893, 24.538], [5.188, 8.501, 20.706], [2.598, 1.694, 20.725], [1.839, 5.827, 14.93], [5.244, 3.404, 13.348], [9.937, 3.161, 16.412], [9.25, 1.39, 16.747], [0.883, 0.945, 12.13], [5.492, 6.634, 18.86], [2.688, 5.285, 13.297], [9.246, 9.09, 16.592], [0.474, 3.235, 18.075], [0.477, 8.973, 11.647], [7.089, 5.643, 15.624], [9.553, 9.716, 13.975], [10.41, 4.752, 20.412], [5.195, 10.396, 18.506], [5.734, 1.736, 16.938], [2.589, 4.833, 20.894], [0.397, 6.636, 18.761], [10.222, 0.847, 13.626], [2.968, 3.606, 18.651], [1.333, 7.524, 15.681], [4.439, 6.763, 17.216], [2.752, 9.144, 15.483], [9.871, 8.054, 15.041], [8.242, 0.013, 18.651], [4.356, 3.189, 14.965], [1.461, 10.287, 15.0]]}, "structure_after_r2SCAN": {"cell_angstrom": [10.5, 10.5, 30.0], "elements": "O Si O Si O O O O O O Si O Si O O O O Si O Si O O O Si O O Si O O O O Si Si Si O O Si O Si O O O O O O O Si Si Si O Si O Si Si O Si O O O O Si O Si Si O O O O O O Si O O Hf O O Hf Hf Hf Hf O Hf O O Hf O Hf Hf Hf Hf O Hf O O O Hf O O Hf Hf O O O O O O O O O O O Hf Hf O O O O O Hf O Hf Hf O Hf Hf O O O Hf O O O O O O O Hf O O O O O O O Nb Nb Nb O O O O O O O Nb O O O O O O Nb O O Sc Nb Sc O O O", "tags": "01110011101001001010010001100110000011100011000111010000011110111111101121121222211212222111122112211222212212121121222121121112222112111112121111111111111111111111111111", "positions_angstrom": [[3.092, 1.121, 7.826], [0.94, 7.453, 11.918], [5.484, 5.982, 9.732], [6.644, 8.541, 11.308], [2.183, 6.984, 6.034], [3.866, 6.94, 8.075], [1.687, 2.285, 9.708], [0.163, 6.546, 10.838], [3.608, 8.191, 13.975], [9.058, 6.115, 8.744], [3.638, 8.481, 12.36], [5.565, 9.463, 7.667], [1.804, 0.98, 8.791], [0.569, 4.525, 9.182], [3.583, 2.873, 6.011], [0.832, 9.074, 6.673], [9.659, 2.83, 10.524], [8.568, 6.41, 7.233], [8.666, 4.34, 16.283], [7.041, 9.083, 8.229], [3.903, 4.361, 8.308], [0.647, 7.004, 13.43], [1.005, 6.893, 8.346], [4.42, 4.039, 6.794], [9.868, 6.897, 6.344], [7.22, 7.009, 11.457], [7.352, 1.021, 12.043], [9.535, 0.22, 5.665], [8.294, 2.97, 8.294], [1.263, 3.92, 11.674], [5.079, 8.385, 11.694], [8.001, 0.454, 6.197], [0.483, 0.132, 6.399], [3.167, 1.306, 6.22], [6.786, 10.088, 5.46], [8.024, 4.979, 6.61], [2.776, 4.476, 11.854], [10.694, 2.508, 14.643], [4.817, 0.738, 17.029], [7.524, 7.674, 7.475], [7.779, 2.079, 6.019], [0.487, 0.898, 7.846], [6.967, 8.951, 9.794], [2.565, 7.506, 11.651], [7.997, 10.326, 7.727], [5.934, 3.531, 7.001], [3.774, 6.914, 6.43], [8.165, 3.006, 9.931], [0.655, 3.359, 10.288], [3.033, 9.975, 12.163], [7.532, 3.424, 6.943], [5.59, 5.009, 12.149], [3.947, 5.738, 9.182], [5.308, 9.598, 6.07], [4.627, 8.132, 5.719], [0.841, 7.464, 6.822], [4.285, 0.281, 5.653], [7.374, 1.701, 10.551], [7.175, 9.891, 12.092], [1.914, 10.241, 9.807], [1.619, 10.187, 11.39], [4.343, 5.45, 5.966], [0.062, 6.036, 9.319], [6.484, 5.598, 10.953], [7.503, 4.402, 10.464], [8.375, 6.434, 18.634], [3.782, 3.234, 12.139], [3.072, 5.34, 10.489], [8.72, 1.453, 12.812], [1.712, 0.873, 5.588], [9.588, 10.58, 17.348], [6.163, 1.793, 12.869], [4.01, 3.362, 22.444], [4.562, 3.553, 16.944], [6.798, 4.44, 14.209], [9.21, 8.609, 24.398], [1.882, 8.497, 18.931], [10.507, 3.358, 24.026], [2.596, 8.61, 22.925], [5.259, 3.358, 24.028], [6.731, 10.358, 22.636], [6.841, 1.669, 19.014], [3.373, 5.548, 16.164], [9.259, 6.857, 22.44], [9.386, 10.256, 20.382], [9.21, 1.611, 24.398], [10.507, 6.857, 24.026], [10.508, 10.357, 24.027], [7.844, 1.608, 22.922], [1.707, 5.178, 19.081], [2.853, 8.442, 20.739], [4.275, 3.443, 20.38], [5.626, 3.352, 18.84], [9.259, 10.357, 22.441], [3.961, 8.611, 24.401], [6.895, 5.165, 19.09], [4.509, 10.35, 15.713], [3.961, 5.115, 24.402], [2.595, 5.111, 22.926], [4.466, 6.969, 20.395], [8.142, 3.303, 18.833], [1.151, 5.108, 24.448], [3.961, 1.611, 24.401], [9.211, 5.11, 24.399], [1.482, 6.86, 22.637], [8.655, 6.728, 14.96], [9.261, 3.358, 22.44], [6.404, 8.607, 24.446], [10.645, 1.663, 20.121], [6.732, 3.358, 22.637], [5.945, 7.049, 15.572], [5.258, 10.357, 24.027], [1.812, 1.6, 18.869], [2.777, 10.359, 19.146], [6.403, 1.608, 24.449], [8.297, 8.602, 20.779], [1.482, 3.358, 22.639], [1.482, 10.36, 22.638], [7.845, 5.108, 22.923], [8.087, 1.557, 20.779], [2.594, 1.61, 22.926], [9.483, 6.896, 20.13], [10.717, 8.824, 20.102], [7.844, 8.609, 22.923], [4.396, 10.31, 20.358], [5.444, 5.14, 20.628], [5.454, 1.567, 20.534], [4.01, 10.359, 22.442], [5.258, 6.857, 24.026], [6.731, 6.858, 22.636], [4.01, 6.861, 22.442], [0.594, 10.592, 18.015], [3.475, 1.667, 17.318], [1.153, 8.608, 24.45], [8.131, 5.095, 20.806], [3.209, 8.634, 17.161], [9.427, 3.3, 20.364], [6.059, 4.954, 17.017], [0.759, 4.862, 15.554], [1.153, 1.608, 24.45], [3.124, 6.741, 18.806], [6.403, 5.107, 24.448], [5.408, 8.7, 20.606], [2.822, 1.896, 20.642], [1.995, 5.971, 14.882], [5.323, 3.432, 13.288], [10.107, 3.289, 16.315], [9.383, 1.51, 16.588], [0.955, 0.99, 12.093], [5.702, 6.824, 18.744], [2.791, 5.307, 13.265], [9.426, 9.206, 16.587], [0.686, 3.367, 17.94], [0.538, 9.003, 11.63], [7.228, 5.712, 15.469], [9.736, 9.797, 13.969], [10.634, 4.919, 20.29], [5.402, 10.568, 18.407], [5.949, 1.909, 16.834], [2.81, 5.049, 20.793], [0.609, 6.843, 18.709], [10.346, 0.948, 13.62], [3.18, 3.799, 18.567], [1.506, 7.689, 15.64], [4.646, 6.942, 17.105], [2.904, 9.308, 15.39], [10.02, 8.141, 15.042], [8.457, 0.213, 18.574], [4.454, 3.295, 14.912], [1.614, 10.458, 14.919]]}, "run_times": ["melt and quench of 2 cells with the learned potential PET-MAD, 64 runs (170 atoms): 2,147 to 6,907 s each on 4 vCPUs (AMD EPYC, Intel Xeon).", "r²SCAN relaxation, 126 runs (170 atoms): 148 to 974 s each on 16 vCPUs (AMD EPYC, Intel Xeon).", "HSE06 single point, 4 runs (170 atoms): 543 to 800 s each on 16 vCPUs (AMD EPYC, Intel Xeon)."]}